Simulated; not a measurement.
{"formula": "TaV5W6", "space_group": "Immm", "property": "electric field gradients and quadrupole couplings", "method": {"name": "r²SCAN", "program": "dft", "known_error": "In our tests on 74 crystals, 83 quadrupole couplings of various elements lay typically 10% from the measured ones, and within 25% four times in five, though small ones can be far off."}, "notes": ["Spin–orbit coupling is left out, which can move the gradients at and beside Ta and W. In our tests it moved some heavy elements' by next to nothing, and Bi's in Bi₂Se₃ by over half."], "caution": "Some of these results are doubtful; see the notes after them.", "structure": {"cell": {"a": 4.39, "b": 6.199, "c": 13.092}, "sites": [["Ta", "2a", 0, 0, 0], ["V", "2d", 0.5, 0, 0.5], ["V", "4i", 0, 0, 0.3328], ["V", "4j", 0.5, 0, 0.1676], ["W", "4h", 0, 0.2428, 0.5], ["W", "8l", 0, 0.2537, 0.1696]], "relaxed_in": "r²SCAN", "starting_structure": "a calculated one from the Alexandria database"}, "values": {"sites": null}, "ground_state": {"method": "r²SCAN", "program": "dft", "energy_above_hull_meV_per_atom": 54, "magnetic_order": "none"}, "notes_on_the_results": {"notes": ["The gradients are for atoms at rest. Vzz is the tensor's principal value of largest size, in 10²¹ V/m², and η its asymmetry. C_Q is the size of eQVzz/h, for ⁵¹V, which has spin 7/2 and Q = −52 mb (Stone, IAEA, INDC(NDS)-0833, 2021). A site's number counts its element's sites in the structure's order. None is given as a value, since a gradient at V didn't settle.", "At V1, Vzz = +0.29 along c and η = 0.26, so ⁵¹V has C_Q = 0.361 MHz and its highest NQR line at 0.077 MHz. A coarser mesh of k-points changes it by 13%.", "The gradient at V2 didn't settle, since its Vzz of about +0.07 changes by 0.06 on a coarser mesh of k-points.", "The gradient at V3 didn't settle, since its Vzz of about −0.16 changes by 0.04 on a coarser mesh of k-points.", "By Löwdin's projections, V1's d orbitals hold 3.95 electrons, and dxy + dx²−y² − (dxz + dyz)/2 − dz² is +0.02, with z along the axis of Vzz. These counts move charge from anions to cations, so they compare only between sites with like neighbours, and to about 0.03 electron. A positive imbalance makes Vzz more positive, but uneven p orbitals, which aren't counted, often outweigh it.", "Vzz at other sites: Ta −1.67 (with η = 0.95, so of unsure sign), W1 +1.02, W2 −1.29 (with η = 0.95, so of unsure sign).", "At another element's site that isn't called unsure, a coarser mesh of k-points may change the gradient by up to a quarter, or by 0.04 × 10²¹ V/m² where it is small."]}, "run_times": {"this_property": ["r²SCAN single point with electric field gradients (12 atoms, 1,125 k-points): 25 s on 16 vCPUs (Intel Xeon).", "r²SCAN single point with electric field gradients (12 atoms, 480 k-points): 55 s on 4 vCPUs (Intel Xeon).", "r²SCAN single point (12 atoms, 480 k-points): 75 s on 4 vCPUs (Intel Xeon).", "Together these used 15 vCPU-minutes."]}}